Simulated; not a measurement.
{"formula": "AuVSe2", "space_group": "P6_3/mmc", "property": "band gap", "method": {"name": "HSE06, without phonons or spin–orbit coupling", "program": "dft", "known_error": "In our tests on 44 magnetic insulators of 3d metals, HSE06 missed the measured gap, mostly an edge of absorption, by 0.7 eV on average, and was usually too wide."}, "notes": ["Whether the gap is direct is judged in the zone of the magnetic cell, which is 4 times as large as the crystal's primitive cell and folds its bands.", "HSE06 can open a false gap in a magnetic chalcogenide, pnictide or intermetallic compound of V, Cr, Fe, Co or Ni that is really a metal, or make a real gap far too wide: in one of our tests three times the measured one.", "HSE06 with spin–orbit coupling isn't set up here for magnets.", "Spin–orbit coupling, which is left out, may change this gap.", "The remaining notes are on the crystal's structure and ground state.", "r²SCAN can choose the wrong magnetic order, or give one to a crystal that really has none."], "caution": "The crystal's structure or ground state is in some doubt; see the notes after the results.", "values": {"band_gap_eV": 1.37, "gap_type": "indirect", "least_direct_gap_eV": 1.55, "band_gap_with_spin_orbit_eV": null}, "structure": {"cell": {"a": 3.502, "c": 15.716}, "sites": [["Au", "2a", 0, 0, 0], ["V", "2c", "1/3", "2/3", 0.25], ["Se", "4e", 0, 0, 0.1545]], "relaxed_in": "r²SCAN", "starting_structure": "a calculated one from the Alexandria database"}, "ground_state": {"method": "r²SCAN", "program": "dft", "energy_above_hull_meV_per_atom": 69, "band_gap_eV": 0.36, "band_gap_with_spin_orbit_eV": 0.36, "magnetic_order": "antiferromagnetic"}, "notes_on_the_results": {"notes": ["The remaining notes are on the crystal's structure and ground state.", "A non-collinear magnetic order, of which none was calculated, is likely to be lower.", "In its magnetic order, a distortion shifts atoms by up to 0.05 Å, which is averaged out in the structure that is given."]}, "run_times": {"this_property": ["HSE06 single point with band energies (32 atoms, 12 k-points, bands at 10 k-points, spin-polarised): 3.3 min on 32 vCPUs (AMD EPYC)."]}}